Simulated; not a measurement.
{"formula": "LuAlCO", "space_group": "P6_3mc", "property": "effective masses", "method": {"name": "r²SCAN without spin–orbit coupling or phonons, as the bare bands' conductivity masses, averaged over each edge's carriers at 300 K", "program": "The DFT code and BoltzTraP2 26.3.1", "known_error": "In our tests against HSE06 with spin–orbit coupling, r²SCAN's mean masses were 8% off for the electrons of 12 semiconductors and 13% off for the holes of nine, which were mostly too light."}, "notes": ["A carrier's mass is the harmonic mean over directions.", "The distance to the next band is the least at one k-point, among the states within 0.1 eV of the edge.", "r²SCAN puts lutetium's filled 4f level too high, so it may form the valence top here or mix into it, where a real crystal's doesn't.", "The remaining notes are on the crystal's structure and ground state.", "The gap in r²SCAN is typically 20 to 30% too narrow, by our tests."], "structure": {"cell": {"a": 3.362, "c": 10.378}, "sites": [["Lu", "2b", "1/3", "2/3", 0], ["Al", "2a", 0, 0, 0.218], ["C", "2b", "1/3", "2/3", 0.6444], ["O", "2a", 0, 0, 0.3914]], "relaxed_in": "r²SCAN", "starting_structure": "a calculated one, made by putting other elements into a structure from the Materials Project or the Crystallography Open Database and relaxing it with the learned potential PET-OMat"}, "values": {"electron_mass_mₑ": 0.46, "electron_masses_by_direction_mₑ": {"in the ab plane": 0.34, "along c": 1.6}, "electron_density_of_states_mass_mₑ": 1.4, "effective_density_of_conduction_states_at_300_K_per_cm3": 4.2e+19, "conduction_bottom_at": "M", "distance_to_the_next_conduction_band_eV": 0.16, "hole_mass_mₑ": 0.89, "hole_masses_by_direction_mₑ": {"in the ab plane": 0.65, "along c": 3.4}, "hole_density_of_states_mass_mₑ": 1.8, "effective_density_of_valence_states_at_300_K_per_cm3": 5.9e+19, "valence_top_at": "Γ", "distance_to_the_next_valence_band_eV": 0.0}, "ground_state": {"method": "r²SCAN", "program": "dft", "energy_above_hull_meV_per_atom": 0, "magnetic_order": "none"}, "notes_on_the_results": {"notes": ["Two bands meet at the valence top, to within 5 meV."]}, "run_times": {"this_property": ["r²SCAN single point with band energies, 4 runs (8 atoms, 147 k-points): from 7 s (bands at 57 k-points) to 15 s (bands at 241 k-points) on 4 vCPUs (AMD EPYC), summing to 47 s.", "r²SCAN single point with band energies, 2 runs (8 atoms, 147 k-points, bands at 320 k-points): 11 s each on 16 vCPUs (AMD EPYC).", "BoltzTraP2, band interpolation and Boltzmann transport (8 atoms, 6 bands, 561 irreducible k-points): 36 s on 4 vCPUs (AMD EPYC).", "Together these used 11 vCPU-minutes."]}}